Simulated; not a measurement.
{"formula": "KNpO3", "space_group": "Pnma", "property": "orbital make-up of the electronic states", "method": {"name": "r²SCAN+U (U = 1 eV on Np), with Löwdin's projections of the states", "program": "dft", "known_error": "We haven't tested it with a U on an f shell, and without a U another choice of orbitals often changes a share by 10 to 60% of itself, and typically moves a centre by 0.1 eV, or by 0.3 for an early metal's d and 0.7 for a metal's p."}, "notes": ["The DFT code projects the states on free atoms' orbitals, made orthogonal by Löwdin's method, and our own script averages over energy, so counts and shares are approximate.", "A shell's centre is the mean energy of the middle 80% of its filled states, over all its element's atoms, and its marks are the means around their 10% and 90% points. Its count includes its share of the bonds, so a formally empty shell has one too.", "What a shell has below the lowest energy that is counted, as in the 2s bands of N, O and F, is left out, so its count can be short.", "Energies are from the valence-band top, and states are counted down to −12 eV, or −17 for K 3p. A shell may have gaps between its marks, so its centre is a mean and needn't be a level. Weight in a distant band can pull a mark far out, and the centre too.", "The U lowers the filled states of the shell that it acts on and raises the empty ones, so these figures depend on its size.", "In reality the 5f states of Np are much changed by spin–orbit coupling and by correlation, which are left out, so their figures are only a rough guide.", "The shares of the highest filled and the lowest empty state are means over any states that are degenerate with them. Those within 0.3 eV can differ, since a flatter band nearby can outweigh that state.", "The rest of the states lies in shells that aren't named, such as most elements' outer s, or in no orbital, as between the atoms. Most metals' empty p shells aren't projected on, so their neighbours' counts and shares take in part of that weight.", "The d shell of Np is wide enough to take in part of the neighbours' states, so its weight in the filled states can be too high.", "The remaining notes are on the crystal's structure and ground state.", "The ground state's moments on neptunium are the spins alone, without the orbital moments that spin–orbit coupling brings. The real moments on neptunium, and their order, may be quite different, or they may vanish.", "With spin–orbit coupling a gap in r²SCAN+U is usually too narrow, so it needn't be nearer the real one than the gap without.", "r²SCAN+U can choose the wrong magnetic order, or give one to a crystal that really has none."], "caution": "The crystal's structure or ground state is in some doubt; see the notes after the results.", "structure": {"cell": {"a": 6.083, "b": 8.593, "c": 6.093}, "sites": [["K", "4c", 0.0011, 0.25, 0.4991], ["Np", "4a", 0, 0, 0], ["O", "4c", 0.4989, 0.25, 0.524], ["O", "8d", 0.2364, 0.5135, 0.7693]], "relaxed_in": "r²SCAN+U (U = 1 eV on Np)", "starting_structure": "a calculated one from the Open Quantum Materials Database"}, "values": {"filled_shells": {"K 3p": {"electrons_per_atom": 6.0, "centre_eV": -12.91, "lower_mark_eV": -13.0, "upper_mark_eV": -12.9}, "Np 6d": {"electrons_per_atom": 1.6, "centre_eV": -3.85, "lower_mark_eV": -4.8, "upper_mark_eV": -2.6}, "Np 5f": {"electrons_per_atom": 3.6, "centre_eV": -1.64, "lower_mark_eV": -3.5, "upper_mark_eV": -0.2}, "O 2p": {"electrons_per_atom": 4.6, "centre_eV": -2.96, "lower_mark_eV": -4.4, "upper_mark_eV": -1.6}}, "shares_within_0.3_eV_of_the_valence_band_top_percent": {"Np 5f": 75, "O 2p": 21, "Np 6d": 1, "the rest": 2}, "shares_within_0.3_eV_of_the_conduction_band_bottom_percent": {"Np 5f": 89, "O 2p": 7, "Np 6d": 1, "the rest": 3}, "shares_of_the_highest_filled_state_percent": {"Np 5f": 75, "O 2p": 22, "the rest": 3}, "shares_of_the_lowest_empty_state_percent": {"Np 5f": 91, "O 2p": 5, "the rest": 5}, "other_spins_edge_below_the_valence_band_top_eV": 1.03, "other_spins_edge_above_the_conduction_band_bottom_eV": 0.63, "top_and_bottom_have_opposite_spins": false}, "ground_state": {"method": "r²SCAN+U", "program": "dft", "energy_above_hull_meV_per_atom": 25, "magnetic_order": "ferromagnetic"}, "notes_on_the_results": {"notes": ["The highest energy at which K 3p holds most of the states is −12.81 eV, and the next band begins 7.45 eV above that.", "The remaining notes are on the crystal's structure and ground state.", "The electrons with a U may settle in several states, and this is the lowest that a search found in this cell."]}, "run_times": {"this_property": ["r²SCAN+U single point with density of states (20 atoms, 48 k-points, 567-point k-mesh for the density of states, spin-polarised): 73 s on 16 vCPUs (Intel Xeon)."]}}